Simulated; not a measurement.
{"formula": "Mg2ZnO3", "space_group": "P-3m1", "property": "band gap", "method": {"name": "HSE06, without phonons or spin–orbit coupling, but for the values that name the coupling", "program": "dft"}, "caution": "The crystal's structure or ground state is in some doubt; see the notes after the results.", "values": {"band_gap_eV": 4.97, "gap_type": "indirect", "valence_top_at": "A", "conduction_bottom_at": "Γ", "least_direct_gap_eV": 5.08, "least_direct_gap_at": "Γ", "band_gap_with_spin_orbit_eV": 4.96}, "structure": {"cell": {"a": 2.991, "c": 7.307}, "sites": [["Mg", "2d", "1/3", "2/3", 0.3341], ["Zn", "1a", 0, 0, 0], ["O", "1b", 0, 0, 0.5], ["O", "2d", "1/3", "2/3", 0.8283]], "relaxed_in": "r²SCAN", "starting_structure": "a calculated one from the Materials Project"}, "ground_state": {"method": "r²SCAN", "program": "dft", "energy_above_hull_meV_per_atom": 34, "band_gap_eV": 3.9, "magnetic_order": "none"}, "notes_on_the_results": {"notes": ["The gap with spin–orbit coupling is HSE06's, less the 0.01 eV that the coupling takes from the gap in r²SCAN on this structure.", "The remaining notes are on the crystal's structure and ground state.", "Learned potentials relaxed some other structures of this formula and put them higher, and DFT didn't calculate them, so one may still be lower."], "on_the_method": {"known_error": "In our tests on crystals other than halides to which it gave 4 to 6 eV, HSE06 missed 14 measured band gaps by 0.4 eV on average, nearly always too narrow, and 28 edges of absorption by as much, either way."}}, "run_times": {"this_property": ["HSE06 single point with band energies (6 atoms, 147 k-points, bands at 3 k-points): 11 s on 16 vCPUs (Intel Xeon).", "r²SCAN+SOC single point with band energies (6 atoms, 243 k-points, with a search for the band edges): 7 s on 16 vCPUs (AMD EPYC).", "Together these used 4.8 vCPU-minutes.", "Of these, the runs added for a study of the band edges with spin–orbit coupling used 1.9 vCPU-minutes."]}}